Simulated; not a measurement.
{"material": "amorphous Sn₆₆Al₂₈In₆ oxide", "family": "amorphous oxide semiconductors", "design": {"base": "Sn", "second": "Al", "second_percent": 28, "third": "In", "third_percent": 6, "fourth": null, "fourth_percent": 0}, "nominal_atomic_percent": {"Al": 9.89, "In": 2.12, "O": 64.66, "Sn": 23.32}, "method": "The learned potential PET-MAD-S 1.6 cooled 6 melts of about 100 atoms (starting temperature 3000 to 3900 K) at 67 to 87 K/ps, with its pressure corrected to DFT's, to 45% of their starting temperature, and then to 300 K in a few ps. r²SCAN+rVV10 then relaxed each glass's atoms and volume at 0 K. Springs kept the hot anions from pairing. So fast a quench leaves more disorder than a real glass has, and the composition may really crystallise or unmix. VASP then calculated the cells in r²SCAN+rVV10 at one k-point, without spin. A cell counts as relaxed if no force is over 0.15 eV/Å. A learned potential proposes how the ions follow a strain or a field, and directions in which it slides are pinned. That can leave one cell's modulus a fifth too high. The moduli are Voigt's averages, an upper bound. Neighbours are counted within 1.32 times the cation's usual distance to its three nearest anions, and their means are over the cations. The mean bond length averages each kind of bond's median. The formation energy is from the elements' crystals and molecules, whose runs had their own cutoff and k-meshes, with no correction. The electrons' responses are plain r²SCAN's. ε∞ is from our DFT code, by perturbation theory on a 3×3×3 mesh, with the cells as VASP had relaxed them. The ions' part of κ is VASP's, with Born charges from a finite field at one k-point. The spectrum is VASP's, of independent electrons on a 3×3×3 mesh, with the empty bands raised by HSE06's shift. Tauc's line is fitted where α is 30,000 to 200,000 per cm, and no gap is given where it ends well below the cells' lowest transitions. The index is at 633 nm, from our DFT code's ε∞, with that spectrum's dispersion.", "check_against_measurements": {"summary": "Against measurements on dense films and bulk glasses of oxides and oxynitrides, this method's mean error, and its root-mean-square error in a change, were: density 1% low and 5% (45 cases); Young's modulus 18% low and 21% (29 cases); index 1% high and 3% (34 cases); dielectric constant κ 3% low and 37% (76 cases); Tauc gap 13% low and 23% (31 cases, and 1 with no value). Over amorphous materials of all sorts, they were 1% high and 2% for 50 bond lengths, and 1% high and 13% for 53 coordination numbers. No formation energy or thermal conductivity was compared. Those cases had ε∞ from VASP's finite field at one k-point, so the index and κ with our DFT code's ε∞ haven't been compared with measurements.", "properties": {"density": {"bar": "met", "least_change_taken_as_resolved": "12%"}, "Young's modulus": {"bar": "missed, with an error in a change of 21% (23% among films), against a bar of 11% and 64% for predicting no change", "least_change_taken_as_resolved": "26%"}, "refractive index": {"bar": "missed, with an error in a change of 4.1% among films, against a bar of 3.5% and 19% for predicting no change", "least_change_taken_as_resolved": "7%"}, "dielectric constant κ": {"bar": "missed, with an error in a change of 37% (45% among films), against a bar of 15% and 90% for predicting no change", "least_change_taken_as_resolved": "57%"}, "mean bond length": {"bar": "missed, with an error in a change of 2.7% among films, against a bar of 2% and 22% for predicting no change", "least_change_taken_as_resolved": "4%"}, "mean coordination number": {"bar": "missed, with an error in a change of 13% (15% among films), against a bar of 10% and 69% for predicting no change", "least_change_taken_as_resolved": "17%"}}}, "density_g_per_cm3": {"mean": 5.853, "standard_error": 0.066, "cells": 6}, "youngs_modulus_gpa": {"mean": 131.047, "standard_error": 5.235, "cells": 6}, "refractive_index": {"mean": 2.005, "standard_error": 0.006, "cells": 4}, "static_dielectric_constant": {"mean": 12.766, "standard_error": 0.299, "cells": 4}, "tauc_gap_ev": {"mean": 2.74, "standard_error": 0.035, "cells": 4}, "mean_coordination": {"mean": 5.552, "standard_error": 0.031, "cells": 6}, "mean_bond_length_angstrom": {"mean": 2.015, "standard_error": 0.003, "cells": 6}, "formation_energy_ev_per_atom": {"mean": -2.101, "standard_error": 0.007, "cells": 6}, "reuss_lower_bound_on_youngs_modulus_gpa": 117.782, "neighbours": {"Al": {"O": {"number": 4.678, "median_distance_angstrom": 1.821}}, "In": {"O": {"number": 6.0, "median_distance_angstrom": 2.154}}, "O": {"Al": {"number": 0.711, "median_distance_angstrom": 1.821}, "In": {"number": 0.201, "median_distance_angstrom": 2.154}, "Sn": {"number": 2.121, "median_distance_angstrom": 2.067}}, "Sn": {"O": {"number": 5.879, "median_distance_angstrom": 2.067}}}, "spectrum": {"note": "Near and below the gap it includes the defect states that so fast a quench leaves.", "photon_energy_ev": [1.7, 2.2, 2.7, 3.2, 3.7, 4.2, 4.7, 5.2, 5.7], "epsilon_2": [0.0, 0.0, 0.015, 0.119, 0.309, 0.665, 0.92, 1.185, 1.45]}, "notes_on_the_results": {"remarks": ["HSE06's highest filled and lowest empty levels at Γ, which may be a defect's, lie 2.80, 2.42, 2.64, 2.47 eV apart in the cells. It puts the six levels on each side of the gap 1.14 eV further apart, on average, than r²SCAN does.", "Tauc's line is fitted to the cells' mean r²SCAN spectrum of independent electrons, raised by that much, where α is 30,000 to 200,000 cm⁻¹. α first reaches 10,000 cm⁻¹ at 3.25 eV and 100,000 cm⁻¹ at 4.70 eV.", "The cells' own indices are 2.019, 2.001, 2.009, 1.993, and those cells' mean density is 5.764 g/cm³."]}, "run_times": ["r²SCAN response to a field in our DFT code, 4 runs (99 to 102 atoms): 26 to 41 s each on one H100."]}